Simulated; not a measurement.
{"formula": "CaEr2S4", "space_group": "Pnma", "property": "band gap", "method": {"name": "HSE06, without phonons or spin–orbit coupling", "program": "our DFT code", "known_error": "In our tests on six semiconductors with 4f electrons in the core, HSE06's gap was narrower than the measured one, mostly an edge of absorption, by 0.35 eV on average and by up to 0.6."}, "notes": ["Real 4f levels can lie within the gap, and absorb light below it.", "The remaining notes are on the crystal's structure and ground state.", "Er is calculated as trivalent, with its 4f electrons held in the core, so their moment and levels are left out. Its PAW file is pslibrary's, regenerated with an added f projector that was set by agreement with VASP."], "caution": "The crystal's structure or ground state is in some doubt; see the notes after the results.", "structure": {"cell": {"a": 12.871, "b": 3.861, "c": 13.034}, "sites": [["Ca", "4c", 0.1307, 0.25, 0.0828], ["Er", "4c", 0.3533, 0.25, 0.2975], ["Er", "4c", 0.3927, 0.25, 0.9168], ["S", "4c", 0.0301, 0.25, 0.8818], ["S", "4c", 0.2426, 0.25, 0.4739], ["S", "4c", 0.2825, 0.25, 0.7379], ["S", "4c", 0.4663, 0.25, 0.1177]], "relaxed_in": "r²SCAN", "starting_structure": "a calculated one from the Materials Project"}, "values": {"band_gap_eV": 2.43, "gap_type": "direct", "valence_top_at": "Γ", "conduction_bottom_at": "Γ", "least_direct_gap_eV": 2.43}, "ground_state": {"method": "r²SCAN", "program": "our DFT code", "energy_above_hull_meV_per_atom": 0, "band_gap_eV": 1.91, "magnetic_order_without_4f_moments": "none"}, "notes_on_the_results": {"notes": ["The remaining notes are on the crystal's structure and ground state.", "Learned potentials relaxed some other structures of this formula and put them higher, and DFT didn't calculate them, so one may still be lower."]}, "run_times": {"this_property": ["Our DFT code, HSE06 single point with band energies (28 atoms, 24 k-points, bands at 2 k-points): 4.7 min on 32 vCPUs (AMD EPYC)."]}}